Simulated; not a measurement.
{"formula": "InGa3P4", "space_group": "P-43m", "property": "point defect", "of": {"defect": "interstitial H"}, "method": {"name": "HSE06 supercell at one k-point, with the atoms held where r²SCAN left them after a search in PBEsol, and corrected for its size", "program": "VASP 6.6.1, with our DFT code for the band gap and the permittivities, and pydefect 0.10.1 for the correction", "known_error": "Hydrogen's levels were 0.09 eV from measured ones on average in eight semiconductors."}, "notes": ["Charges from +1 to −1 were calculated, in a supercell of 48 atoms whose images lie 9.6 Å apart. There, at one mean-value k-point, away from Γ, VASP relaxed ten defect structures with PBEsol, and then, with r²SCAN, the best at each charge that the defect held. A relaxation stops, often at its first step in the second functional, once it is predicted to gain under 4 meV more in the first or 8 meV in the second, and that gain is counted. One that runs out of steps may have up to 50 meV left. The size correction (after Kumagai and Oba) uses a static permittivity of 11.9.", "Only its likeliest places were calculated, so a lower one may have been missed. Only the nearest neighbours are listed, so longer bonds may be left out.", "The remaining notes are on the crystal's structure and ground state.", "The gap in r²SCAN is typically 20 to 30% too narrow, by our tests."], "values": {"host_band_gap_eV": 2.04, "stable_charges": [1, -1], "transition_levels": [{"charges": "+1/-1", "above_valence_band_eV": 1.37, "below_conduction_band_eV": 0.67}]}, "structure": {"cell": {"a": 5.566}, "sites": [["In", "1a", 0, 0, 0], ["Ga", "3c", 0, 0.5, 0.5], ["P", "4e", 0.2602, 0.2602, 0.2602]], "relaxed_in": "r²SCAN", "starting_structure": "an ordered model of a disordered alloy, made by putting other elements into a structure from the Materials Project or the Crystallography Open Database and relaxing it with the learned potential PET-OMat"}, "ground_state": {"method": "r²SCAN", "program": "our DFT code", "energy_above_hull_meV_per_atom": 25, "magnetic_order": "none"}, "repeats": [{"of": "the study of a defect in HSE06", "report": ["Our DFT code repeated one HSE06 run for each charge that counts, on the structure that was picked from VASP's runs, with its own PAW files. Counting from the valence-band top, it has (+1/−1) at 1.36 eV (1.37 eV). VASP's values are in brackets. The gap, the step from the supercell's k-point to the true valence-band top and the permittivity weren't repeated. Our DFT code's orbitals weren't examined, so VASP's runs decide which states count."], "run_times": {"this_calculation": ["Our DFT code, HSE06 single point, 4 runs (1 k-point): from 30 s (49 atoms, charged cell) to 71 s (49 atoms, spin-polarised) on 16 vCPUs (AMD EPYC), summing to 3.0 min.", "pydefect, finite-size charge corrections, 2 runs: 2 s each on 4 vCPUs (Intel Xeon).", "Our DFT code, r²SCAN single point with band energies (8 atoms, 108 k-points, bands at 26 k-points): 8 s on 4 vCPUs (AMD EPYC).", "Together these used 48 vCPU-minutes."]}}], "notes_on_the_results": {"notes": ["VASP then ran HSE06 on four of the defect's structures and on the perfect cell, with the atoms held. Those are the states that were stable in r²SCAN or might become so, and the hybrid hasn't tested any other charge. The valence-band top is the perfect cell's highest level, moved by r²SCAN's step from its k-point to the true top, and the gap of 2.0 eV is HSE06's by our DFT code.", "As the Fermi level rises through the gap, the defect's charge goes from +1 to −1. (+1/−1) lies 1.37 eV above the valence-band top and 0.67 eV below the conduction-band bottom. It takes more than one electron at once (negative U), and there the charge 0 lies 0.41 eV higher.", "Counting from the valence-band top, the study from r²SCAN's energies, in the same gap, has (+1/−1) at 1.30 eV.", "At a charge of +1, it has 1 P at 1.40 Å. At a charge of −1, it has 2 Ga at 1.81 to 2.10 Å."]}, "run_times": {"this_property": ["Our DFT code, r²SCAN single point (8 atoms, 54 k-points): 6 s on 4 vCPUs (AMD EPYC).", "Our DFT code, HSE06 single point with band energies (8 atoms, 54 k-points, bands at 1 k-point): 13 s on 16 vCPUs (AMD EPYC).", "Our DFT code, r²SCAN single point with band energies (8 atoms, 108 k-points, bands at 4 k-points): 6 s on 4 vCPUs (AMD EPYC).", "Our DFT code, r²SCAN DFPT Γ-point phonons, permittivity and Born charges with their ground state (8 atoms, 5×5×5 k-mesh, 7×7×7 k-mesh for the density and further k-points of its own for the field's response): 20 s on 16 vCPUs (AMD EPYC).", "pydefect, finite-size charge corrections, 15 runs: 2 to 3 s each on 4 vCPUs, summing to 32 s.", "Its runs, timed or not, include those on the perfect crystal, and the semilocal search for the defect's structures."]}}